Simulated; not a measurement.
{"material": "amorphous SiO₂/largely crystalline HfO₂ with an oxide layer of 75% Sn and 25% Tc", "family": "dipole layers between amorphous silica and largely crystalline hafnia", "design": {"dopant": "Tc", "codopant": "Sn", "share": 75}, "added_cations_1e14_per_cm2": {"Sn": 5.44, "Tc": 1.81}, "method": "Learned potentials made this structure. NEP89 quenched the two films, and PET-MAD relaxed them, and then, with every mass set to 25 u, melted the middle of the stack at 5000 K, held it at 3200 K for 4.5 ps, cooled it to 1400 K in 9 ps and then to 100 K, and relaxed it. r²SCAN at 500 eV (PAW, Γ point, dipole correction) then relaxed it for up to 12 steps, towards 0.12 eV/Å. Atoms tagged 0 stayed where the potentials put them, and those tagged 2 moved as one body. The undoped stacks' and crystalline oxides' values were calculated beforehand in the DFT code, with the same PAW files. A threshold shift is the vacuum step of a blank, which is the same stack with a layer of HfO₂, less this stack's. In trials with Tc alone, no chain of bonds joined the silica to the hafnia in 8 of 11 cells. The shift of such a cell is that of two separate faces with the oxide between them, and not of a bonded gate stack.", "check_against_measurements": "This method missed its check: for six elements, differences between mean shifts were 0.32 V off, where 0.25 was allowed and predicting no change gives 0.44. That supports a large change's direction, and not its size. The other quantities are unchecked. No measured shift was compared for Sn. No measured shift was compared for Tc.", "limits": "There is no silicon channel, gate metal or fixed charge, and the layer was put at the interface by hand. The potentials have no explicit long-range electrostatics. PET-MAD's energies favour large dipoles more than r²SCAN's do, so it probably exaggerates differences between layers. The slab's free faces can set its gap. The melt's height is fixed by an assumed volume for each oxide, which the added thickness mostly repeats.", "note": "This is one small glass. Its step scatters from glass to glass by 0.6 to 1.2 V, depending on the layer, so only the mean of many is a prediction. A state's shares are as the DFT code divides it among the atoms, and another division would give other shares.", "zero_of_the_shifts": "The blank only adds HfO₂ to HfO₂, which should shift nothing, yet its vacuum step lies 0.26 ± 0.05 V from that of the stack with no layer, for an unknown cause. So the zero of these shifts is unsure by about that much, and those from the blank were mostly more negative than the measured ones.", "threshold_shift_of_all_cells_V": {"mean": 0.016, "standard_error": 0.079, "cells": 110, "mean_from_the_stack_with_no_layer": 0.303}, "r2SCAN": {"vacuum_step_hafnia_less_silica_eV": -1.775, "slab_gap_eV": 1.043, "highest_filled_state_shares": {"O": 0.96, "Si": 0.03, "Hf": 0.0, "Sn": 0.01, "Tc": 0.0}, "lowest_empty_state_shares": {"O": 0.48, "Si": 0.0, "Hf": 0.03, "Sn": 0.0, "Tc": 0.48}, "threshold_shift_V": 0.13, "largest_force_left_eV_per_angstrom": 0.148, "dopants": {"Sn": {"effective_coordination_number": 4.84, "oxygen_bond_angstrom": 2.013, "share_of_its_oxygens_on_Si": 0.52, "share_of_its_oxygens_on_Hf": 0.33}, "Tc": {"effective_coordination_number": 4.15, "oxygen_bond_angstrom": 1.738, "share_of_its_oxygens_on_Si": 0.0, "share_of_its_oxygens_on_Hf": 0.56}}, "Si_O_Si_bridges": 41, "oxygens_on_one_Si": 14, "O_O_bonds": 0}, "structure_from_the_learned_potentials": {"cell_angstrom": [10.5, 10.5, 30.0], "elements": "O Si Si O O Si Si O O Si O O Si O O O O O Si O O O O O O O O O Si O O Si O O O Si Si O O O Si O O O Si O O Si O O Si Si Si O Si O O O O Si O O Si Si Si O Si Si O O O O O O Hf O Hf Hf O O O O Hf Hf O Hf O O O O O O Hf Hf O O Hf Hf O O Hf O O Hf Hf O O O O Hf Hf O O Hf O O Hf O O O O O Hf O O Hf O Hf O Hf O O O O Hf O O O Hf O O O O Hf O O O O O O O O O Sn O Tc O Sn Sn O O Sn O Sn O O O O O Tc Sn", "tags": "011101000001011010001111010101010000000011110111101000111001010111011001112211222121221112221211221122122221111211211122121212111222221211221121111111111111111111111111111", "positions_angstrom": [[0.079, 10.281, 7.622], [8.666, 3.419, 11.241], [5.581, 5.971, 10.08], [1.235, 3.669, 9.802], [1.404, 2.57, 7.419], [6.822, 3.093, 9.055], [5.028, 10.358, 6.987], [2.867, 2.865, 5.308], [10.083, 4.404, 7.642], [9.795, 4.608, 6.031], [2.537, 8.238, 8.391], [5.906, 10.344, 11.31], [1.362, 2.436, 5.797], [8.921, 6.924, 9.964], [3.551, 0.487, 10.252], [9.0, 10.304, 5.463], [6.394, 7.281, 9.56], [5.268, 10.115, 8.566], [1.043, 3.939, 8.218], [8.203, 4.44, 5.68], [8.384, 9.274, 9.152], [5.5, 5.727, 11.682], [3.847, 3.511, 10.494], [0.869, 9.085, 10.074], [4.459, 1.349, 6.683], [0.526, 0.08, 12.254], [0.972, 0.906, 5.407], [4.053, 5.836, 9.534], [0.024, 10.211, 5.985], [10.462, 6.962, 12.34], [4.045, 9.175, 6.454], [7.144, 9.812, 12.256], [6.815, 3.069, 7.463], [0.403, 8.743, 5.464], [2.076, 5.134, 7.824], [9.358, 0.05, 8.675], [3.682, 5.298, 8.046], [0.218, 3.483, 5.27], [10.279, 6.094, 5.581], [7.656, 1.917, 5.344], [7.547, 9.532, 15.401], [1.612, 10.428, 17.222], [9.452, 4.821, 11.247], [2.228, 4.88, 12.081], [0.621, 7.326, 6.204], [6.27, 4.554, 9.55], [7.271, 3.358, 12.055], [5.133, 0.447, 9.983], [3.066, 8.23, 11.717], [2.228, 7.192, 5.993], [3.099, 1.836, 13.106], [4.264, 2.882, 6.154], [7.805, 0.562, 6.208], [8.265, 0.832, 7.754], [9.803, 0.85, 11.588], [5.867, 1.93, 9.722], [8.3, 3.013, 9.694], [6.435, 10.212, 6.204], [4.238, 3.925, 7.412], [9.992, 6.283, 10.948], [4.31, 6.599, 7.292], [0.958, 6.502, 10.085], [3.308, 7.849, 7.002], [2.329, 3.64, 11.017], [1.118, 7.869, 9.068], [9.872, 0.824, 9.954], [7.058, 3.302, 5.892], [7.78, 8.046, 10.023], [7.556, 8.4, 11.588], [5.545, 3.432, 5.275], [0.199, 7.421, 7.788], [8.372, 0.319, 12.112], [8.775, 2.981, 18.412], [0.302, 5.167, 19.028], [4.135, 3.763, 23.204], [0.253, 3.766, 24.678], [4.972, 9.016, 20.337], [0.118, 6.577, 17.678], [5.55, 5.518, 22.721], [3.021, 5.513, 22.916], [2.695, 0.262, 24.727], [4.396, 0.309, 21.112], [6.799, 2.012, 24.304], [0.039, 3.46, 17.584], [8.272, 5.514, 22.916], [6.8, 9.012, 24.305], [8.739, 6.583, 18.358], [1.635, 9.947, 20.557], [7.232, 2.593, 16.09], [7.944, 7.262, 24.728], [5.504, 3.766, 24.676], [5.548, 2.016, 22.719], [3.924, 3.537, 18.12], [1.55, 9.011, 24.306], [0.613, 1.807, 19.151], [9.403, 3.747, 21.058], [1.549, 5.512, 24.307], [4.136, 7.263, 23.206], [9.404, 0.115, 21.074], [6.347, 7.812, 19.54], [1.549, 2.012, 24.304], [0.254, 0.266, 24.678], [7.105, 5.266, 20.031], [9.387, 3.763, 23.204], [9.386, 7.265, 23.205], [0.253, 7.268, 24.68], [0.299, 2.017, 22.721], [7.558, 8.095, 16.167], [5.851, 0.092, 18.863], [9.021, 5.525, 20.199], [5.266, 5.637, 20.516], [3.022, 9.012, 22.916], [2.094, 3.275, 17.263], [7.165, 1.465, 18.034], [7.945, 0.262, 24.727], [0.039, 1.792, 16.366], [6.808, 7.123, 17.715], [4.659, 3.814, 21.098], [2.694, 7.26, 24.729], [3.021, 2.015, 22.915], [9.552, 7.271, 21.022], [8.271, 9.014, 22.916], [2.34, 0.58, 19.181], [2.695, 3.762, 24.73], [10.494, 8.646, 18.427], [9.385, 0.264, 23.203], [5.041, 7.904, 17.133], [5.356, 1.996, 20.544], [5.75, 2.841, 18.531], [4.135, 0.264, 23.204], [5.503, 0.267, 24.677], [0.3, 5.518, 22.722], [8.272, 2.014, 22.914], [5.503, 7.266, 24.68], [10.43, 9.057, 20.542], [0.3, 9.016, 22.72], [4.3, 5.32, 18.79], [6.941, 9.576, 13.88], [6.8, 5.512, 24.306], [5.55, 9.016, 22.722], [4.215, 7.304, 21.068], [4.574, 2.559, 13.111], [7.945, 3.762, 24.729], [9.344, 1.948, 20.197], [3.601, 9.42, 18.878], [4.419, 6.319, 15.214], [6.548, 4.586, 14.22], [2.353, 2.41, 14.431], [2.097, 2.312, 11.902], [3.84, 1.177, 17.053], [2.174, 6.983, 16.946], [2.122, 7.201, 14.259], [4.618, 3.688, 16.064], [4.764, 9.882, 17.219], [7.31, 1.733, 20.196], [6.298, 4.018, 15.763], [3.576, 9.145, 15.518], [2.224, 10.016, 11.383], [5.369, 3.728, 11.771], [8.788, 0.364, 18.488], [3.162, 0.241, 13.047], [10.115, 10.347, 17.164], [10.319, 5.094, 16.458], [1.922, 6.781, 12.172], [3.44, 2.192, 19.56], [6.774, 5.239, 16.908], [9.104, 10.01, 15.505], [9.742, 2.433, 11.917], [6.588, 0.02, 16.362], [3.219, 7.424, 15.599], [2.088, 1.573, 16.096]]}, "structure_after_r2SCAN": {"cell_angstrom": [10.5, 10.5, 30.0], "elements": "O Si Si O O Si Si O O Si O O Si O O O O O Si O O O O O O O O O Si O O Si O O O Si Si O O O Si O O O Si O O Si O O Si Si Si O Si O O O O Si O O Si Si Si O Si Si O O O O O O Hf O Hf Hf O O O O Hf Hf O Hf O O O O O O Hf Hf O O Hf Hf O O Hf O O Hf Hf O O O O Hf Hf O O Hf O O Hf O O O O O Hf O O Hf O Hf O Hf O O O O Hf O O O Hf O O O O Hf O O O O O O O O O Sn O Tc O Sn Sn O O Sn O Sn O O O O O Tc Sn", "tags": "011101000001011010001111010101010000000011110111101000111001010111011001112211222121221112221211221122122221111211211122121212111222221211221121111111111111111111111111111", "positions_angstrom": [[0.079, 10.281, 7.622], [8.578, 3.403, 11.283], [5.566, 5.982, 10.049], [1.265, 3.693, 9.804], [1.404, 2.57, 7.419], [6.758, 3.116, 9.054], [5.028, 10.358, 6.987], [2.867, 2.865, 5.308], [10.083, 4.404, 7.642], [9.795, 4.608, 6.031], [2.537, 8.238, 8.391], [5.804, 10.437, 11.259], [1.362, 2.436, 5.797], [8.839, 6.919, 10.0], [3.452, 0.525, 10.166], [9.0, 10.304, 5.463], [6.342, 7.306, 9.508], [5.268, 10.115, 8.566], [1.043, 3.939, 8.218], [8.203, 4.44, 5.68], [8.385, 9.266, 9.148], [5.497, 5.798, 11.66], [3.886, 3.51, 10.616], [0.838, 9.085, 10.06], [4.459, 1.349, 6.683], [0.46, 0.058, 12.269], [0.972, 0.906, 5.407], [4.021, 5.817, 9.544], [0.024, 10.211, 5.985], [10.402, 6.922, 12.335], [4.045, 9.175, 6.454], [6.975, 9.842, 12.214], [6.815, 3.069, 7.463], [0.403, 8.743, 5.464], [2.076, 5.134, 7.824], [9.358, 0.05, 8.675], [3.682, 5.298, 8.046], [0.218, 3.483, 5.27], [10.279, 6.094, 5.581], [7.656, 1.917, 5.344], [6.925, 9.569, 15.36], [0.915, 10.522, 17.224], [9.413, 4.781, 11.233], [2.249, 4.925, 12.093], [0.621, 7.326, 6.204], [6.279, 4.61, 9.499], [7.187, 3.398, 12.124], [5.043, 0.51, 9.923], [3.019, 8.264, 11.66], [2.228, 7.192, 5.993], [2.957, 1.841, 13.137], [4.264, 2.882, 6.154], [7.805, 0.562, 6.208], [8.265, 0.832, 7.754], [9.709, 0.816, 11.624], [5.766, 1.966, 9.641], [8.206, 2.968, 9.757], [6.435, 10.212, 6.204], [4.238, 3.925, 7.412], [9.925, 6.256, 10.938], [4.31, 6.599, 7.292], [0.904, 6.506, 10.081], [3.308, 7.849, 7.002], [2.334, 3.67, 11.035], [1.11, 7.872, 9.058], [9.822, 0.808, 9.99], [7.058, 3.302, 5.892], [7.715, 8.064, 10.002], [7.411, 8.434, 11.553], [5.545, 3.432, 5.275], [0.199, 7.421, 7.788], [8.288, 0.261, 12.177], [8.075, 3.134, 18.316], [-0.411, 5.273, 18.917], [3.312, 3.827, 23.081], [-0.57, 3.83, 24.555], [4.264, 9.114, 20.278], [-0.556, 6.657, 17.534], [4.727, 5.582, 22.598], [2.197, 5.577, 22.793], [1.872, 0.326, 24.604], [3.545, 0.398, 20.971], [5.975, 2.076, 24.181], [-0.647, 3.545, 17.474], [7.449, 5.577, 22.793], [5.976, 9.075, 24.182], [8.043, 6.642, 18.174], [0.836, 9.994, 20.412], [6.567, 2.711, 15.952], [7.121, 7.325, 24.605], [4.68, 3.83, 24.553], [4.724, 2.08, 22.596], [3.193, 3.59, 17.982], [0.726, 9.074, 24.183], [-0.088, 1.933, 19.066], [8.553, 3.862, 20.938], [0.726, 5.576, 24.184], [3.313, 7.327, 23.082], [8.615, 0.191, 20.964], [5.729, 8.283, 19.275], [0.726, 2.076, 24.181], [-0.57, 0.33, 24.555], [6.272, 5.658, 19.744], [8.563, 3.827, 23.081], [8.562, 7.328, 23.082], [-0.57, 7.331, 24.557], [-0.525, 2.08, 22.598], [6.8, 8.133, 16.113], [5.077, 0.386, 18.793], [8.256, 5.61, 20.016], [4.433, 5.643, 20.406], [2.198, 9.076, 22.793], [1.384, 3.371, 17.088], [6.474, 1.646, 17.94], [7.122, 0.325, 24.604], [-0.639, 1.854, 16.253], [6.136, 7.179, 17.705], [3.907, 3.85, 20.999], [1.871, 7.324, 24.606], [2.198, 2.078, 22.792], [8.735, 7.326, 20.888], [7.448, 9.077, 22.793], [1.677, 0.645, 19.131], [1.872, 3.826, 24.607], [9.704, 8.717, 18.339], [8.562, 0.328, 23.08], [4.288, 7.966, 17.005], [4.622, 2.045, 20.41], [5.054, 3.022, 18.428], [3.311, 0.327, 23.08], [4.68, 0.331, 24.554], [-0.523, 5.581, 22.599], [7.448, 2.078, 22.791], [4.679, 7.33, 24.557], [9.627, 9.123, 20.439], [-0.524, 9.08, 22.597], [3.472, 5.388, 18.685], [6.527, 9.628, 13.788], [5.977, 5.576, 24.183], [4.727, 9.08, 22.598], [3.52, 7.372, 20.914], [4.383, 2.662, 13.287], [7.122, 3.826, 24.606], [8.649, 2.036, 20.118], [2.934, 9.483, 18.787], [3.741, 6.179, 15.507], [5.883, 4.725, 14.102], [2.03, 2.306, 14.391], [2.026, 2.341, 11.891], [3.116, 1.296, 17.049], [1.429, 7.158, 16.834], [1.946, 7.41, 14.154], [3.942, 3.681, 15.932], [4.105, 10.021, 17.157], [6.599, 1.892, 20.091], [5.583, 4.096, 15.633], [2.905, 9.336, 15.594], [2.171, 10.056, 11.342], [5.292, 3.843, 11.975], [8.086, 0.528, 18.42], [3.133, 0.265, 12.995], [9.434, 10.441, 17.149], [9.644, 5.17, 16.343], [1.862, 6.821, 12.098], [2.707, 2.328, 19.454], [6.047, 5.272, 16.803], [8.488, 9.981, 15.519], [9.619, 2.393, 11.982], [5.945, 0.084, 16.299], [2.735, 7.528, 15.708], [1.396, 1.609, 16.01]]}, "run_times": ["melt and quench of 2 cells with the learned potential PET-MAD, 64 runs (171 atoms): 4,347 to 7,940 s each on 4 vCPUs (AMD EPYC).", "r²SCAN relaxation, 126 runs (171 atoms): 133 to 1,594 s each on 16 vCPUs (AMD EPYC, Intel Xeon).", "HSE06 single point, 4 runs (171 atoms): 742 to 1,314 s each on 16 vCPUs (AMD EPYC)."]}